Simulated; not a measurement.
{"formula": "Mg2HfSnO6", "space_group": "R3", "property": "spontaneous polarisation and its reversal", "method": {"name": "r²SCAN, by the Berry phase along a path from a relaxed non-polar structure, at 0 K", "program": "The DFT code, with our own scripts for that structure, the path, the branch and the barrier", "known_error": "In our tests on 22 ferroelectric phases, the polarisation at 0 K was typically 28% from the one measured at finite temperature and usually too high, by half or more in all five with barriers under 5 meV per atom. At worst it was 6.6 times the measured one in SrBi₂Ta₂O₉ and 3.5 times in Sn₂P₂S₆, or 1.9 and 2.3 times other published values, which we took up only after seeing those misses. No measurement tests the barrier or the field."}, "notes": ["The polarisation is the change from the reference, a non-polar structure halfway to the reversed crystal, on the one branch that the Berry phase follows over 7 points of a path from there to the crystal, which are interpolated and not relaxed. It is the charge that this route carries, and one that moves other atoms, or turns whole molecules, can give another size or the opposite sign.", "The reference was relaxed with its symmetry held, and is given with its own axes, origin and order of sites.", "The shifts of the crystal's sites run from the reference to the crystal, and are measured from the mean of the O atoms.", "The ideal field comes from the path's steepest slope of the energy against the polarisation, with the whole crystal turning over at once. Real crystals switch at far lower fields, by moving the walls between domains, if they don't break down first.", "Of four far references that were found, DFT was given only the two that a learned potential, PET-OMat, chose after relaxing each itself. No value here is the potential's.", "References were sought only in the crystal's primitive cell. An antipolar order that needs a larger cell wasn't tried, and could lie far lower, even below the crystal.", "Where a cation has a lone pair, as Pb, Bi and Sn can, r²SCAN can greatly overstate the polar distortion, as it did in PbTiO₃ and Sn₂P₂S₆.", "The values leave out spin–orbit coupling.", "The remaining notes are on the crystal's structure and ground state.", "The gap in r²SCAN is typically 20 to 30% too narrow, by our tests."], "caution": "Some of these results are doubtful; see the notes after them.", "values": {"spontaneous_polarisation_μC_per_cm2": 76.2, "switching_barrier_upper_bound_meV_per_atom": 88.5, "polar_well_depth_upper_bound_meV_per_atom": 41.0, "ideal_switching_field_upper_bound_MV_per_cm": 59.9, "its_components_along_the_axes_μC_per_cm2": {"c": 76.2}, "quanta_between_branches_μC_per_cm2": {"c": 201}, "shifts_along_the_polarisation_Å": {"Mg1": 0.16, "Mg2": 1.51, "Hf": 0.28, "Sn": 0.24, "O1": -0.11, "O2": 0.11}, "reference_band_gap_eV": 4.7, "reference_energy_above_the_crystal_meV_per_atom": 41.0, "reference_structure": {"space_group": "R-3", "cell": {"a": 5.276, "c": 14.548}, "sites": [["Mg", "6c", 0, 0, 0.201], ["Hf", "3a", 0, 0, 0], ["Sn", "3b", 0, 0, 0.5], ["O", "18f", 0.0178, 0.3723, 0.7582]]}}, "structure": {"cell": {"a": 5.249, "c": 14.147}, "sites": [["Mg", "3a", 0, 0, 0], ["Mg", "3a", 0, 0, 0.4973], ["Hf", "3a", 0, 0, 0.2094], ["Sn", "3a", 0, 0, 0.707], ["O", "9b", 0.0354, 0.6727, 0.2735], ["O", "9b", 0.0352, 0.3607, 0.7728]], "relaxed_in": "r²SCAN", "starting_structure": "a calculated one from the Alexandria database"}, "ground_state": {"method": "r²SCAN", "program": "dft", "energy_above_hull_meV_per_atom": 26, "magnetic_order": "none"}, "notes_on_the_results": {"notes": ["The path has a hump, 48% of the way from the crystal to the reference. It may be far smaller or absent on a better path, and another route could be easier. Without the hump, the barrier would be the reference's own height.", "The path has a gap at every point that was calculated.", "Another reference, in space group R32, lies 279 meV per atom above the crystal. Its unrelaxed path's barrier is 279 meV per atom. By that route the polarisation would be 125 μC/cm² along −c, since other atoms end in other places, and so more or less charge is carried across the crystal.", "The search went on to far references, which take a large shear, or a shift of over 1.2 Å for some atom or 0.56 Å as a root mean square. Their paths' values are printed only for comparison, since a real crystal may well not switch by so long a route.", "A far one, in space group R-3m, lies 449 meV per atom above the crystal. Its unrelaxed path's barrier is 449 meV per atom, and it carries 76.2 μC/cm².", "A far one, in space group P-1, lies 386 meV per atom above the crystal. Its unrelaxed path's barrier is 458 meV per atom, and it carries 125 μC/cm²."]}, "run_times": {"this_property": ["r²SCAN relaxation, 5 runs (10 atoms): from 8 s (4×4×4 k-mesh, 2 steps) to 17 s (108 k-points, 10 steps) on 4 vCPUs (AMD EPYC), summing to 63 s.", "r²SCAN relaxation, 2 runs (10 atoms): 6 s (80 k-points, 2 steps) and 15 s (100 k-points, 13 steps) on 16 vCPUs (AMD EPYC).", "r²SCAN single point, 3 runs (10 atoms, 7×7×7 k-mesh): 10 to 12 s each on 4 vCPUs (AMD EPYC), summing to 34 s.", "r²SCAN single point (10 atoms, 378 k-points): 11 s on 16 vCPUs (AMD EPYC).", "r²SCAN single point with band energies, 7 runs (10 atoms): from 7 s (108 k-points, bands at 3 k-points) to 12 s (108 k-points, bands at 65 k-points) on 4 vCPUs (AMD EPYC), summing to 67 s.", "r²SCAN single point with band energies (10 atoms, 80 k-points, bands at 301 k-points): 10 s on 16 vCPUs (AMD EPYC).", "r²SCAN single point with Berry-phase polarisation, 23 runs (10 atoms): from 9 s (5×5×5 k-mesh) to 21 s (7×7×7 k-mesh) on 4 vCPUs (AMD EPYC), summing to 5.7 min.", "r²SCAN single point with Berry-phase polarisation, 9 runs (10 atoms, 7×7×7 k-mesh): 10 to 14 s each on 16 vCPUs (AMD EPYC), summing to 1.9 min.", "The learned potential PET-OMat, screening of polarisation-switching paths (10 atoms, 4 paths): 15 s on 4 vCPUs (Intel Xeon).", "Together these used 76 vCPU-minutes."]}}